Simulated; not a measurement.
{"formula": "PbSe", "space_group": "Fm-3m", "property": "a dopant's or impurity's charge states, levels and formation energy", "of": {"defect": "Y on Pb's site"}, "series": ["Guests on Pb's site in PbSe (Fm-3m)", "Y on Pb's site in different crystals"], "results": {"r²SCAN+rVV10": {"method": {"name": "r²SCAN+rVV10 supercell at one k-point, searched from several starting structures in PBEsol, corrected for its size, and set against HSE06's band edges, with the energies of the states that are stable or nearly so from a larger supercell of 128 atoms at four k-points", "program": "VASP 6.6.1 for the supercells and the alignment of the band edges, and our DFT code for the host's permittivities, gap in HSE06 and competing phases, with our own scripts for the search, the relaxations and the size correction", "known_error": "As it's run here, 16 levels of single donors were 0.12 eV from measured ones on average, or 39% of their mean depth. It gave no value for 4 more, which may be the harder ones. For impurities of all sorts it missed our pass mark in Ge, since it lacked over a fifth of the levels and it often mistook the change from one guest to another: 29 levels were 24% of the gap off on average, and mostly too high. The tests of the method as it's run here weren't blind: the calculation, and our rules for which values count, were refined after results on those cases had been seen, though nothing was fitted to them. With earlier builds and no larger supercell, a blind test missed our pass mark on 20 donors, whose depths were 0.15 eV from measured ones on average (75% of the mean depth). Formation energies were checked only for 8 interstitial 3d metals in Si, and were 0.43 eV (16%) from measured ones on average, and mostly too low.", "formation_energies": "They are VASP's, all lowered by 0.01 eV, which is our DFT code's difference from it on single points at a charge of +1, each with its own elements. That is because VASP's PAW files here are lighter."}, "values": {"host_band_gap_in_HSE06_eV": 0.72, "stable_charges": [1, 0], "further_charges_may_be_stable": true, "transition_levels": [{"charges": "+1/0", "rests_on": "a hydrogen-like model with r²SCAN's band mass", "above_valence_band_eV": 0.72, "below_conduction_band_eV": 0.0, "kind": "shallow donor"}], "formation_energy_with_fermi_level_at_valence_band_top_eV": {"+1": -0.66, "0": 0.06}, "formation_energy_with_fermi_level_in_mid_gap_eV": -0.3, "growth_for_these_energies": {"favours_the_defect": "most", "chemical_potentials_from_elements_at_0_K_eV": {"Y": -3.49, "Pb": 0.0}, "in_equilibrium_with": ["elemental Pb", "solid Y₂Se₃ from the Materials Project"]}}, "bader_charges": {"method": "Bader's partition of r²SCAN+rVV10's density in our DFT code, on VASP's structures and spins, in units of e. They are usually much smaller than formal charges.", "by_the_cell's_charge": {"+1": {"guest": 1.95, "atom_that_it_replaces": 0.96, "nearest_neighbours": [{"element": "Se", "count": 6, "mean_charge": -1.05, "in_the_perfect_crystal": -0.96}]}}}, "second_code": {"method": "Our DFT code repeated the stable states in r²SCAN+rVV10 as single points on VASP's structures and spins, with its own PAW files and its own energies of the elements. It then searched each for a lower electronic state, with the spin free and the atoms held. The structures, the band edges, any change in a larger supercell and any hydrogen-like estimate are taken from the first calculation, so those aren't checked.", "formation_energy_from_the_elements_in_mid_gap": {"VASP_eV": -3.78, "dft_eV": -3.79, "difference_as_percent": -0.2}, "search_by_charge": {"+1": "It found no state more than 0.05 eV lower."}}}, "HSE06": {"method": {"name": "HSE06 supercell at one k-point, with the atoms relaxed from where r²SCAN+rVV10 left them after a search in PBEsol, and corrected for its size, with r²SCAN+rVV10's changes of energy in a larger supercell of 128 atoms at four k-points", "program": "Our DFT code, after the semilocal runs in VASP 6.6.1, with our own scripts for the search, the relaxations and the size correction", "known_error": "As it's run here, 19 levels of single donors were 0.10 eV from measured ones on average, or 32% of their mean depth. It gave no value for 1 more, which may be the harder ones. For impurities of all sorts it missed our pass mark in Ge, since it lacked over a fifth of the levels and it often mistook the change from one guest to another: 30 levels were 24% of the gap off on average, and mostly too high. The tests of the method as it's run here weren't blind: the calculation, and our rules for which values count, were refined after results on those cases had been seen, though nothing was fitted to them. With an earlier build of VASP, no larger supercell and the atoms held, a blind test missed our pass mark on 20 donors, whose depths were 0.13 eV from measured ones on average (59% of the mean depth)."}, "values": {"host_band_gap_eV": 0.72, "stable_charges": [1, 0], "further_charges_may_be_stable": true, "transition_levels": [{"charges": "+1/0", "rests_on": "a hydrogen-like model with r²SCAN's band mass", "above_valence_band_eV": 0.72, "below_conduction_band_eV": 0.0, "kind": "shallow donor"}]}}, "DD-RSH-CAM": {"method": {"name": "DD-RSH-CAM supercell at one k-point, with the atoms relaxed from where r²SCAN+rVV10 left them after a search in PBEsol, and corrected for its size, with r²SCAN+rVV10's changes of energy in a larger supercell of 128 atoms at four k-points", "program": "Our DFT code, after the semilocal runs in VASP 6.6.1, with our own scripts for the search, the relaxations and the size correction", "known_error": "As it's run here, 20 levels of single donors were 0.15 eV from measured ones on average, or 50% of their mean depth, and mostly too deep. For impurities of all sorts it missed our pass mark in Ge, since it lacked over a fifth of the levels and it often mistook the change from one guest to another: 30 levels were 23% of the gap off on average, and mostly too high. The tests of the method as it's run here weren't blind: the calculation, and our rules for which values count, were refined after results on those cases had been seen, though nothing was fitted to them. With an earlier build of VASP, no larger supercell and the atoms held, a blind test missed our pass mark on 17 donors, whose depths were 0.19 eV from measured ones on average (79% of the mean depth)."}, "values": {"host_band_gap_eV": 0.54, "stable_charges": [1, 0], "further_charges_may_be_stable": true, "transition_levels": [{"charges": "+1/0", "rests_on": "a hydrogen-like model with r²SCAN's band mass", "above_valence_band_eV": 0.54, "below_conduction_band_eV": 0.0, "kind": "shallow donor"}]}}}, "agreement": "The functionals r²SCAN+rVV10, HSE06 and DD-RSH-CAM agree that this defect can turn positive (a donor level), and that it is stable at a charge of +1 and 0. A level counts here however deep it is, and needn't dope the crystal. Further charges may be stable in each. The one level that can be compared is (+1/0): r²SCAN+rVV10, HSE06 and DD-RSH-CAM make it shallow by the same hydrogen-like model, and differ by under 1% of the gap. These results aren't independent: the hybrids start from r²SCAN+rVV10's structures and spins, or from each other's, and try no other charge, and r²SCAN+rVV10 takes HSE06's band edges.", "formation_energy_from_the_elements_in_mid_gap": {"about": "The guest comes from its element at 0 K, and any atom that it replaces returns to its own, so no compound limits their chemical potentials. The Fermi level is in the middle of HSE06's gap, and each method has its own lowest charge there. The elements have r²SCAN's structures and magnetic orders in each method, but for weak moments and moves worth under 0.05 eV, and any change that r²SCAN found in a larger supercell is added in each. Unless it's noted otherwise, the r²SCAN and rev-vdW-DF2 values are VASP's, shifted by our DFT code's difference from it on single points in r²SCAN. The HSE06 value comes from the same code and supercells as its levels, with no dispersion forces. The rev-vdW-DF2 value comes from single points in VASP on r²SCAN's structures and spins, at each charge within 0.5 eV of the lowest in r²SCAN. HSE06's and rev-vdW-DF2's formation energies haven't been checked against measurements. HSE06's value rests on elemental Y, and a hybrid is poorly suited to a metal with partly filled d bands.", "r²SCAN+rVV10": {"program": "VASP, shifted towards our DFT code", "charge": 1, "energy_eV": -3.79}, "HSE06": {"program": "our DFT code", "charge": 1, "energy_eV": -3.91, "by_charge_with_fermi_level_at_valence_band_top_eV": {"+1": -4.27}}, "rev-vdW-DF2": {"program": "VASP, shifted towards our DFT code", "charge": 1, "energy_eV": -3.42}, "agreement": {"on_the_sign": "they agree", "spread_eV": 0.49, "spread_as_percent_of_the_mean_size": 13}}, "explaining_quantities": {"about": "These are for the first supercell, and the charges that came out stable, except those whose energy is only an estimate. Each functional relaxes from the last one's structure, and stops once it's predicted to gain under 8 meV more (16 in r²SCAN, after its first step), so distances may be a few hundredths of an Å off its own minimum, or still the last one's. One k-point can split bonds that should be equal, by as much as 6% for a soft centre in a narrow gap, and so a splitting of that size doesn't show a real distortion. A guest's move off its site may be false too. Orbitals are Kohn–Sham ones at the supercell's one k-point, which misses the band edges, and count from that functional's own valence-band top with no correction for the cell's charge, so they aren't transition levels. The nearest atoms needn't all be bonded.", "host_band_edges_on_r²SCAN+rVV10's_structure_with_the_mean_potentials_aligned": {"r²SCAN+rVV10": {"valence_band_top_eV": 0.0, "conduction_band_bottom_eV": 0.57}, "HSE06": {"valence_band_top_eV": -0.12, "conduction_band_bottom_eV": 0.6}}, "host_static_permittivity_in_r²SCAN_principal_values": [215.4, 215.4, 215.4], "r²SCAN+rVV10": {"moments_and_shares": "within VASP's atomic spheres", "nearest_atoms_of_the_replaced_atom_Å": {"Se": [3.07, 3.07, 3.07, 3.07, 3.07, 3.07]}, "by_charge": {"+1": {"no_atom_moved_in_this_functional": true, "nearest_atoms_Å": {"Se": [2.88, 2.89, 2.91, 2.91, 2.91, 2.91]}, "guest_off_its_site_Å": 0.0, "largest_move_of_a_host_atom_Å": 0.19, "the_cell's_moment_μB": 0, "highest_filled_orbital": {"eV": -0.4, "percent_on_the_guest": 1}, "lowest_empty_orbital": {"eV": 0.93, "percent_on_the_guest": 0}}}}, "HSE06": {"moments_and_shares": "Hirshfeld's and Voronoi's, in our DFT code", "nearest_atoms_of_the_replaced_atom_Å": {"Se": [3.07, 3.07, 3.07, 3.07, 3.07, 3.07]}, "by_charge": {"+1": {"no_atom_moved_in_this_functional": true, "nearest_atoms_Å": {"Se": [2.88, 2.89, 2.91, 2.91, 2.91, 2.91]}, "guest_off_its_site_Å": 0.0, "largest_move_of_a_host_atom_Å": 0.19, "the_cell's_moment_μB": 0, "highest_filled_orbital": {"eV": -0.45, "percent_on_the_guest": 1}, "lowest_empty_orbital": {"eV": 1.11, "percent_on_the_guest": 0}}}}, "DD-RSH-CAM": {"moments_and_shares": "Hirshfeld's and Voronoi's, in our DFT code", "nearest_atoms_of_the_replaced_atom_Å": {"Se": [3.07, 3.07, 3.07, 3.07, 3.07, 3.07]}, "by_charge": {"+1": {"no_atom_moved_in_this_functional": true, "nearest_atoms_Å": {"Se": [2.88, 2.89, 2.91, 2.91, 2.91, 2.91]}, "guest_off_its_site_Å": 0.0, "largest_move_of_a_host_atom_Å": 0.19, "the_cell's_moment_μB": 0, "highest_filled_orbital": {"eV": -0.48, "percent_on_the_guest": 1}, "lowest_empty_orbital": {"eV": 0.93, "percent_on_the_guest": 0}}}}}, "structure": {"host": {"relaxed_in": "r²SCAN+rVV10", "relaxed_by": "our DFT code", "cell": {"a": 6.141}, "sites": [["Pb", "4a", 0, 0, 0], ["Se", "4b", 0.5, 0.5, 0.5]], "starting_structure": "a measured one from the Crystallography Open Database"}, "defect_in_r²SCAN+rVV10": {"supercell_vectors_Å": [[9.211, 0.0, -9.211], [0.0, 9.211, -9.211], [9.211, 9.211, 0.0]], "the_16_nearest_atoms_from_the_guest_by_charge_Å": {"+1": [["Se", 0.0, 2.88, 0.0], ["Se", 0.0, -2.89, 0.0], ["Se", 2.91, 0.0, -0.01], ["Se", -0.01, 0.0, 2.91], ["Se", -2.91, 0.0, 0.01], ["Se", 0.01, 0.0, -2.91], ["Pb", 0.01, -3.08, -3.06], ["Pb", -3.07, -3.08, 0.01], ["Pb", 0.0, 3.08, -3.07], ["Pb", 0.0, 3.08, 3.07], ["Pb", 3.07, 3.09, 0.0], ["Pb", -3.07, 3.09, 0.0], ["Pb", 3.08, -3.08, 0.01], ["Pb", 0.0, -3.08, 3.08], ["Pb", 3.09, 0.0, -3.08], ["Pb", -3.08, 0.0, 3.09]]}}}, "notes": {"on all the methods": ["Charges from +1 to −1 were calculated, in a supercell of 54 atoms whose images lie 13.0 Å apart. There, at one mean-value k-point, away from Γ, VASP relaxed 13 defect structures with PBEsol, and then, with r²SCAN+rVV10, the best at each charge that the defect held. A relaxation stops, often at its first step in the second functional, once it is predicted to gain under 4 meV more in the first or 8 meV in the second (16 after its first step), and that gain is counted. One that runs out of steps may have up to 50 meV left. The size correction (after Kumagai and Oba) uses a static permittivity of over 200. Of the structures in PBEsol, 4 began from random distortions, at a charge of +1. Where PBEsol left other forms near the best there, the lowest few were relaxed in r²SCAN+rVV10 too. That stage found no clearly lower state that is counted.", "At a charge of +1, it has 6 Se at 2.88 to 2.91 Å, where Pb had 6 Se at 3.07 Å.", "At a charge of −1 the extra electrons spread widely from each of the search's usual starting structures that settled in PBEsol, whose conduction band lies too low. So three distorted starting structures were relaxed again at a k-point where that band lies 0.86 eV higher. None gave a settled structure with those electrons localised in the gap. A DX centre isn't ruled out.", "Only the nearest neighbours are listed, so longer bonds may be left out.", "Every value leaves out spin–orbit coupling, which in r²SCAN+rVV10 narrows the host's gap by 0.54 eV (95%).", "The host was relaxed with its symmetry kept. On a coarser k-mesh that both codes took, VASP's gap with the supercell's PAW files differs from our DFT code's in HSE06 by +0.020 eV (+2.7%), and in DD-RSH-CAM by +0.061 eV (+11.4%). The conduction-band bottom is set by our DFT code's gap, so depths below it from VASP's cells would change by as much against VASP's own.", "DD-RSH-CAM's share of exact exchange comes from the electronic permittivity in r²SCAN, and wasn't made self-consistent. Fitted to the screening in the random-phase approximation on r²SCAN's bands, its inverse range is 1.19 Å⁻¹.", "Spin–orbit coupling closes the host's gap in r²SCAN, or nearly does, and may invert its bands, so that gap's change may understate how far the edges move.", "The search can still miss a lower structure. In 91 settled defects of a random sample, twelve further random starting structures at each charge that they held lowered the least energy at some Fermi level by over 0.1 eV in 11, in r²SCAN's first supercell. The median of those falls was 0.4 eV (17% of the gap), and the largest 1.9 eV. Counting unstable charges too, 27 of 424 states fell by over 0.1 eV. This record's values include no such further random structures.", "To scale any error here, 0.1 eV is 14% of this crystal's gap in HSE06. The tests and other runs of ours that the methods' notes cite mostly used earlier builds of the programs."], "on r²SCAN+rVV10": ["Aligned by the mean electrostatic potential, HSE06's valence-band top lies 0.12 eV below r²SCAN+rVV10's, and its conduction-band bottom 0.03 eV above r²SCAN+rVV10's, whose gap is 0.57 eV with the supercell's settings. Unless it is said below, a deep level stays put while those edges move, so its depth changes by that edge's shift.", "With r²SCAN+rVV10, VASP also relaxed the states that are stable or nearly so in a larger supercell, of 128 atoms whose images lie 17.4 Å apart, and corrected them likewise. That changed their energies by +0.11 eV at +1. In that cell they and the perfect crystal were last relaxed with four k-points in place of one, which by itself changed their energies by up to 0.03 eV. The results include those changes, while the structures are the first cell's. Any other charge takes the change of the nearest one that was repeated. Counting from the valence-band top, the first cell alone gave (+1/0) shallow, under 0.01 eV from the conduction-band bottom by a hydrogen-like model. A still larger cell might move the formation energy by up to as much again, either way.", "The level (+1/0) is shallow: no deeper state of its electron was found by a search that began in PBEsol, and a hydrogen-like model with a calculated band mass of 0.17 free-electron masses binds it by under 0.01 eV.", "With the Fermi level less than 0.66 eV above the valence-band top its energy is below zero, so it would form until it had pushed the Fermi level back.", "The chemical potentials rest on energies at 0 K in r²SCAN+rVV10, by our DFT code, of the elements, the host and any competing phases, each relaxed within its symmetry and searched for lower magnetic states in small cells. Those phases were picked from lists of known and predicted crystals by earlier calculations and learned potentials' estimates, so one may have been missed. Unmeasured cells that seem to be only the host with a little of the guest weren't counted."], "on HSE06": ["Our DFT code then relaxed the perfect cell and two of the defect's structures in HSE06, on the same lattice but without dispersion forces. The perfect cell's atoms hardly moved. The valence-band top is the perfect cell's highest level, moved by HSE06's step from its k-point to the true top, and the gap of 0.7 eV is HSE06's by our DFT code.", "At each structure's end our DFT code searched for a lower electronic state, with the net spin free. The atoms were held in that search, so it can miss a state that is lower only once they have moved. For the states that count it found none more than 0.03 eV lower.", "With r²SCAN+rVV10, VASP also relaxed the states that are stable or nearly so in a larger supercell, of 128 atoms whose images lie 17.4 Å apart, and corrected them likewise. That changed their energies by +0.11 eV at +1. In that cell they and the perfect crystal were last relaxed with four k-points in place of one, which by itself changed their energies by up to 0.03 eV. HSE06 wasn't run in that cell, and its energies at those charges are given the same changes. Any other charge takes the change of the nearest one that was repeated.", "As the Fermi level rises through the gap, the defect's charge goes from +1 to 0. (+1/0) is shallow: no deeper state of its electron was found, and a hydrogen-like model with a calculated band mass of 0.17 free-electron masses binds it by under 0.01 eV. No negative state was found to be stable in the gap.", "Counting from the valence-band top, the study from r²SCAN+rVV10's energies, in the same gap, has (+1/0) shallow, under 0.01 eV from the conduction-band bottom by a hydrogen-like model.", "In HSE06 some of the charge is in a band at a charge of 0, so that state is left out.", "The defect's own relaxation in HSE06 gained 0.00 eV at +1.", "These further numbers aren't settled. A state at a charge of 0 isn't counted, since some of the charge is in a band. If it is counted, then by HSE06's own states, at +1 and 0, (+1/0) lies 0.28 eV inside the conduction band. The energy of so spread an electron depends on the cell. At its one k-point, the perfect crystal's lowest empty level lies 0.36 eV above the conduction-band bottom, and the electron gains up to 0.08 eV by exchange with itself.", "A shallow level's depth isn't the hybrid's own, since the model takes the mass and permittivity that the study in r²SCAN used."], "on DD-RSH-CAM": ["Our DFT code then relaxed the perfect cell and two of the defect's structures in DD-RSH-CAM, on the same lattice but without dispersion forces. The perfect cell's atoms hardly moved. The valence-band top is the perfect cell's highest level, moved by DD-RSH-CAM's step from its k-point to the true top, and the gap of 0.5 eV is DD-RSH-CAM's by our DFT code. DD-RSH-CAM's share of exact exchange falls from 100% at short range to 6% at long range, which is the inverse of the crystal's electronic permittivity, and is half way between at 0.4 Å.", "At each structure's end our DFT code searched for a lower electronic state, with the net spin free. The atoms were held in that search, so it can miss a state that is lower only once they have moved. For the states that count it found none more than 0.03 eV lower.", "With r²SCAN+rVV10, VASP also relaxed the states that are stable or nearly so in a larger supercell, of 128 atoms whose images lie 17.4 Å apart, and corrected them likewise. That changed their energies by +0.11 eV at +1. In that cell they and the perfect crystal were last relaxed with four k-points in place of one, which by itself changed their energies by up to 0.03 eV. DD-RSH-CAM wasn't run in that cell, and its energies at those charges are given the same changes. Any other charge takes the change of the nearest one that was repeated.", "As the Fermi level rises through the gap, the defect's charge goes from +1 to 0. (+1/0) is shallow: no deeper state of its electron was found, and a hydrogen-like model with a calculated band mass of 0.17 free-electron masses binds it by under 0.01 eV. No negative state was found to be stable in the gap.", "Counting from the valence-band top, the study from r²SCAN+rVV10's energies, in HSE06's gap of 0.7 eV, has (+1/0) shallow, under 0.01 eV from the conduction-band bottom by a hydrogen-like model.", "In DD-RSH-CAM some of the charge is in a band at a charge of 0, so that state is left out.", "The defect's own relaxation in DD-RSH-CAM gained 0.00 eV at +1.", "These further numbers aren't settled. A state at a charge of 0 isn't counted, since some of the charge is in a band. If it is counted, then by DD-RSH-CAM's own states, at +1 and 0, (+1/0) lies 0.28 eV inside the conduction band. The energy of so spread an electron depends on the cell. At its one k-point, the perfect crystal's lowest empty level lies 0.36 eV above the conduction-band bottom, and the electron gains up to 0.10 eV by exchange with itself.", "A shallow level's depth isn't the hybrid's own, since the model takes the mass and permittivity that the study in r²SCAN used."]}, "run_times": ["HSE06 single point, with a search for lower states, in our DFT code (54 atoms): 208 s on 8 vCPUs (AMD EPYC).", "HSE06 relaxation, with a search for lower states, in our DFT code, 3 runs (54 atoms): 107 to 968 s each on 8 vCPUs (AMD EPYC, Intel Xeon).", "HSE06 band edges of the host in our DFT code (2 atoms): 6 s on 16 vCPUs (AMD EPYC).", "DD-RSH-CAM single point, with a search for lower states, in our DFT code (54 atoms): 393 s on 8 vCPUs (AMD EPYC).", "DD-RSH-CAM relaxation, with a search for lower states, in our DFT code, 3 runs (54 atoms): 129 to 1,004 s each on 8 vCPUs (AMD EPYC, Intel Xeon).", "DD-RSH-CAM band edges of the host in our DFT code (2 atoms): 6 s on 16 vCPUs (AMD EPYC).", "HSE06 single point of a reference in our DFT code, 2 runs (1 to 2 atoms): 15 to 20 s each on 8 vCPUs (AMD EPYC).", "r²SCAN+rVV10 single point, with a search for lower states, in our DFT code, 2 runs (54 atoms): 60 to 255 s each on 8 vCPUs (AMD EPYC, Intel Xeon).", "r²SCAN+rVV10 single point of a reference in our DFT code, 2 runs (1 to 2 atoms): 4 to 9 s each on 8 vCPUs (AMD EPYC)."]}